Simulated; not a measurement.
{"formula": "CsRbSiS3", "space_group": "C2/m", "property": "refractive index and optical absorption", "method": {"name": "r²SCAN+rVV10 by independent particles, moved to HSE06's gap, without excitons, local fields, phonons or spin–orbit coupling", "program": "dft", "known_error": "In our tests on 54 crystals with direct gaps over 1.2 eV, it missed the refractive index measured below the gap by 3% on average, while Abbe numbers were about a quarter too high, and absorption near the edge was often only half the measured."}, "notes": ["The onsets share the error of HSE06's gap. In our tests on 150 semiconductors to which it gave 1 to 4 eV, HSE06 missed the measured gap by 0.3 eV on average, and was up to about 1 eV too narrow in ionic ones.", "Coordinates of k are in the reciprocal axes of the conventional cell.", "The remaining notes are on the crystal's structure and ground state.", "The gap in r²SCAN+rVV10 is typically 20 to 30% too narrow, by our tests."], "structure": {"cell": {"a": 13.468, "b": 6.971, "c": 9.78, "beta": 126.68}, "sites": [["Cs", "4i", 0.2013, 0, 0.815], ["Rb", "4i", 0.4213, 0, 0.6439], ["Si", "4i", 0.1171, 0, 0.1807], ["S", "4g", 0, 0.2315, 0], ["S", "4i", 0.1148, 0, 0.3903], ["S", "4i", 0.2912, 0, 0.2336]], "relaxed_in": "r²SCAN+rVV10", "starting_structure": "a calculated one, made by putting other elements into a structure from the Materials Project or the Crystallography Open Database and relaxing it with the learned potential PET-OMat"}, "values": {"refractive_index_at_long_wavelengths": 1.9, "electronic_permittivity": 3.62, "refractive_index_at_589_nm": 1.95, "refractive_index_at_589_nm_by_polarisation": {"along b": 1.89, "at 26° from a": 1.98, "at 63° from c": 1.99}, "birefringence_at_long_wavelengths": 0.087, "birefringence_at_589_nm": 0.101, "abbe_number": 25, "onset_of_direct_absorption_at_1_per_μm_eV": 4.44, "onset_above_band_gap_eV": 0.45, "onset_of_direct_absorption_at_10_per_μm_eV": 4.94, "direct_absorption_at_589_nm_per_μm": 0, "efficiency_of_an_ideal_solar_cell_0.5_μm_thick_by_direct_absorption_percent": 0.0}, "ground_state": {"method": "r²SCAN+rVV10", "program": "dft", "energy_above_hull_meV_per_atom": 0, "magnetic_order": "none"}, "notes_on_the_results": {"notes": ["Every transition is moved up by 0.71 eV, which makes the least direct gap 4.02 eV, as in HSE06. The band gap in HSE06 is 3.99 eV, and without phonons nothing is absorbed between the two.", "The transition across r²SCAN+rVV10's least direct gap, at the zone-boundary point k = (1, 0, −0.5), is forbidden or nearly so: its Kane energy 2|p|²/m is under 0.01 eV. The first transition at that point whose mean Kane energy is 1 eV or more lies 1.11 eV higher.", "Direct absorption that is under 1 per μm, but can still matter in a thick piece, begins at the least direct gap of 4.02 eV.", "Some polarisation reaches 1 per μm at 4.36 eV, and at 4.61 eV all of them do, a spread of 0.26 eV. The first polarisation lies perpendicular to the ab plane and the last along b, 90° apart.", "Up to 11 eV, the mean ε₂, smoothed by 0.1 eV, has a peak of 7.2 at 8.7 eV."]}, "run_times": {"this_property": ["HSE06 single point with band energies (12 atoms, 18 k-points, bands at 5 k-points): 8 s on 16 vCPUs (AMD EPYC).", "r²SCAN+rVV10 single point with independent-particle optics (12 atoms, 48 k-points, 105 bands, k·p interpolation between the k-points): 69 s on 4 vCPUs (Intel Xeon).", "r²SCAN+rVV10 single point with independent-particle optics (12 atoms, 48 k-points, 1 k-point for the optics, 28 empty bands): 44 s on 4 vCPUs (Intel Xeon).", "Together these used 9.7 vCPU-minutes."]}}